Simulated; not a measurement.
{"formula": "Mg3(BO3)2", "space_group": "Pnnm", "property": "refractive index and optical absorption", "method": {"name": "r²SCAN by independent particles, moved to HSE06's gap, without excitons, local fields, phonons or spin–orbit coupling", "program": "dft", "known_error": "In our tests on 54 crystals with direct gaps over 1.2 eV, it missed the refractive index measured below the gap by 3% on average, while Abbe numbers were about a quarter too high, and absorption near the edge was often only half the measured."}, "notes": ["The onsets share the error of HSE06's gap. In our tests on 19 crystals other than halides to which it gave over 6 eV, HSE06 missed the measured gap, mostly an edge of absorption, by 0.65 eV on average, and was usually too narrow.", "The remaining notes are on the crystal's structure and ground state.", "The gap in r²SCAN is typically 20 to 30% too narrow, by our tests."], "values": {"refractive_index_at_long_wavelengths": 1.63, "electronic_permittivity": 2.67, "refractive_index_at_589_nm": 1.65, "refractive_index_at_589_nm_by_polarisation": {"along a": 1.66, "along b": 1.63, "along c": 1.65}, "birefringence_at_long_wavelengths": 0.022, "birefringence_at_589_nm": 0.022, "abbe_number": 81, "onset_of_direct_absorption_at_1_per_μm_eV": 7.85, "onset_above_band_gap_eV": 0.58, "onset_of_direct_absorption_at_10_per_μm_eV": 8.72, "direct_absorption_at_589_nm_per_μm": 0, "efficiency_of_an_ideal_solar_cell_0.5_μm_thick_by_direct_absorption_percent": 0.0}, "measured": ["Measured: refractive index 1.6748 (kotoite, single crystal, at 589 nm, greatest principal value, artificial crystal, prism).", "Measured: refractive index 1.674 (at 589 nm, greatest principal value).", "Measured: refractive index 1.6527 (orthorhombic, at 589 nm, least principal value).", "Measured: refractive index 1.652 (at 589 nm, least principal value, optical mineralogy).", "Measured: refractive index 1.652 (single crystal, at 589 nm, least principal value).", "Measured: refractive index 1.6537 (orthorhombic, at 589 nm, middle principal value).", "Measured: refractive index 1.6537 (at 589 nm, middle principal value, 298 K).", "Measured: refractive index 1.6748 (kotoite, orthorhombic, at 589 nm, greatest principal value)."], "structure": {"cell": {"a": 4.499, "b": 5.39, "c": 8.41}, "sites": [["Mg", "2a", 0, 0, 0], ["Mg", "4f", 0, 0.5, 0.1867], ["B", "4g", 0.4539, 0.2555, 0], ["O", "4g", 0.2508, 0.6793, 0], ["O", "8h", 0.2019, 0.7044, 0.3609]], "relaxed_in": "r²SCAN", "starting_structure": "a measured one from the Crystallography Open Database"}, "ground_state": {"method": "r²SCAN", "program": "dft", "energy_above_hull_meV_per_atom": 0, "magnetic_order": "none"}, "notes_on_the_results": {"notes": ["Every transition is moved up by 1.10 eV, which makes the least direct gap 7.62 eV, as in HSE06. The band gap in HSE06 is 7.27 eV, and without phonons nothing is absorbed between the two.", "The transition across r²SCAN's least direct gap, at Γ, is forbidden or nearly so: its Kane energy 2|p|²/m is under 0.01 eV. The first transition at that point whose mean Kane energy is 1 eV or more lies 0.18 eV higher.", "Some polarisation reaches 1 per μm at 7.80 eV, and at 8.37 eV all of them do, a spread of 0.58 eV. By axis, it is first reached at 8.14 eV along a, 8.37 eV along b and 7.80 eV along c.", "Up to 15 eV, the mean ε₂, smoothed, has a peak of 4.5 at 11.2 eV."]}, "run_times": {"this_property": ["HSE06 single point with band energies (22 atoms, 32 k-points, bands at 1 k-point): 27 s on 16 vCPUs (AMD EPYC).", "r²SCAN single point with independent-particle optics, 2 runs (22 atoms, 80 k-points): 10 s (1 k-point for the optics, 41 empty bands) and 3.9 min (58 empty bands) on 4 vCPUs (AMD EPYC).", "Together these used 23 vCPU-minutes."]}}